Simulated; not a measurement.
{"case": "Zr in place of Ni at the interface of NiGe(010) on Ge(001)", "method": "The results below are calculated by density functional theory, and not measured. Each follows the name of its functional. The learned potential PET-MAD relaxed 184 starting structures. From its lowest and undistorted sites, r²SCAN in our DFT code (PAW, 500 eV, Gaussian smearing of 0.1 eV) relaxed 25 to 0.02 eV/Å on a shifted 3×3 k-mesh, and gave the listed sites' values on 5×5. The slab has a dipole correction. Its two ends are held, at the distance that PET-MAD's relaxation or else the clean cell gave, unless r²SCAN's stress across it was over 0.3 GPa and so reset that. HSE06, also in our DFT code, ran on the whole cell at r²SCAN's structures. Its value is its difference from r²SCAN on 2×2, added to r²SCAN's. Taking that on 2×2 with another shift instead moves the energies and shifts that are given by up to 0.03 eV. For 3 of HSE06's sites our DFT code warned that a state with a gap or unpaired electrons might lie lower, which wasn't pursued. Band edges are the bulk crystal's in the same functional, placed in the cell by the potential at its atoms. For the lower density, only each region's lowest site, and any undistorted rival of a distorted one, were relaxed again by r²SCAN in a wider cell, with spin where they had it and values on 3×3. The meshes leave a change of under about 0.03 eV between the densities unresolved. A site has spin only where a moment is given. Nothing has spin–orbit coupling.", "check_against_measurements": "This method failed its check against measurements: r²SCAN missed 14 segregation and partition energies at silicides and germanides by 0.46 eV (root mean square), against 0.28 eV for guessing zero, though nearly all of those rest on one study each and about half weren't at equilibrium. Its shifts at the lowest site missed 22 measured changes in the effective barrier, mostly at unknown densities of dopant, by 0.26 eV, against 0.29 eV for guessing no change, and had the right sign for only 11 of the 15 that were 0.1 eV or more. No measurement tested the segregation energy from the semiconductor's interior, which site is lowest, the barriers themselves, or any value in HSE06 or at the lower density.", "numerical_checks": "In 24 cases at contacts, r²SCAN single points in VASP came within 0.08 eV of our DFT code's for one segregation energy each and any shift, and a finer k-mesh moved those by up to 0.04 eV. A longer search found no lower site for that energy but for a form of Se in Si that only a dense sheet can take. A slab thinner by a fifth moved four dopants' energies at one contact by up to 0.07 eV from the semiconductor's interior and 0.13 eV from the metal's.", "limits": "This is one ordered interface at 0 K, with one dopant atom in each cell. It has no steps, dislocations, vacancies, clusters or second phases, which can dominate a real sample, and nothing tests whether so much of the dopant would dissolve.", "interface": "Calculated figures here are r²SCAN's, unless another method is named. NiGe (MnP type, space group Pnma, with a = 5.31, b = 3.45 and c = 5.80 Å before straining) is laid with its (010) face on Ge(001), and its [0 0 1] direction along the semiconductor's [1 0 0]. The semiconductor has r²SCAN's own lattice, and the contact is strained to fit it, by −2.2% along that direction and +6.9% across it. This orientation was picked because it fits a small cell, and needn't be the one in which a real film grows. The Ge ends in a plane of 4 Ge. The next plane has 2 Ge, and the one over it 4 Ni and 4 Ge. At the interface, 2 Ge lie off the contact's own sites, and are counted with it. The bonds from the semiconductor to the contact, up to 1.2 times the sum of the covalent radii, are 6 Ge–Ni of 2.45 to 2.54 Å and 4 Ge–Ge of 2.48 to 2.53 Å. The slab has 30 Å of the semiconductor under 16 Å of the contact. The contact's far face is held on the strained crystal's sites, and is bare. Hydrogen closes every bond of the semiconductor's far face. The learned potential PET-MAD searched over where each crystal ends and how the two lie, with single atoms of Ni and Ge added or removed, and r²SCAN relaxed 10 of its lowest structures. The lowest of those was taken. Short anneals with that potential then found no lower arrangement of the same atoms. The search may have missed a lower structure, and kept only abrupt ones, so any mixing or further reaction of the two crystals is left out. The structure wasn't compared with a measured one.", "definitions": "The segregation energy is that of the cell with Zr on the lowest site found at the interface, less that with it on the lowest found in one side's interior, both in place of Ni. It is negative where the dopant prefers the interface, which reaches from about 3.9 Å under the boundary to 4.3 Å over it. The boundary is the height at which Ge, below, meets NiGe. The energies in sites count from that lowest site at the interface. Every cell is neutral and has one dopant, so in an interior too the dopants form a sheet. Its carriers can pass to the other side, 1 to 2 nm away, so that reference isn't a bulk crystal's at a set Fermi level. The shift is the doped cell's barrier for electrons less the clean cell's, from the electrostatic potential at the deep atoms of each side, so that it includes any band bending in the first 1 to 2 nm. The barrier for holes changes by as much the other way. A barrier lies between the Fermi level and a band edge of bulk Ge, and is negative where the Fermi level is in that band. Zr was also tried in place of Ge or as an interstitial, with DFT only where the potential put that near the lowest. Sites that replace different atoms are compared at the chemical potentials that the crystals Ge and NiGe set.", "warnings": ["HSE06 had a coarse k-mesh here, on which other contacts' shifts were up to about 0.1 eV off.", "Some of these results are doubtful; see the notes after them."], "dopant_density_in_1e14_per_cm2": 1.55, "segregation_energy_eV": {"from the interior of NiGe": {"r2SCAN": -1.4, "HSE06": -1.49}}, "electron_barrier_shift_eV": {"r2SCAN": 0.01, "HSE06": 0.03}, "lowest_site_at_the_interface": {"relaxed_in": "r2SCAN", "place": "the second atomic layer of NiGe", "sort": "in place of Ni", "height_over_the_boundary_A": 1.3, "neighbours": "7 Ge at 2.59 to 3.16 Å and 3 Ni at 2.84 to 3.41 Å", "replaces_atom": 85, "moved_off_that_site_A": 0.5}, "barriers_eV": {"r2SCAN": {"clean": {"for electrons": 0.35, "for holes": 0.01}, "doped": {"for electrons": 0.36, "for holes": 0.0}}, "HSE06": {"clean": {"for electrons": 0.64, "for holes": 0.11}, "doped": {"for electrons": 0.67, "for holes": 0.08}}}, "at_a_lower_density_in_r2SCAN": {"dopant_density_in_1e14_per_cm2": 0.78, "segregation_energy_eV": {"from the interior of NiGe": -1.19}, "electron_barrier_shift_eV": -0.01, "neighbours_at_the_interface": "7 Ge at 2.59 to 3.25 Å and 3 Ni at 2.86 to 3.25 Å"}, "over_all_sorts_of_site_in_r2SCAN": {"lowest_sort": {"at the interface": "in place of Ge", "inside Ge": "in place of Ge", "inside NiGe": "in place of Ge"}, "segregation_energy_eV": {"from the interior of Ge": -2.62, "from the interior of NiGe": -0.56}, "electron_barrier_shift_eV": -0.01}, "sites": [{"relaxed_in": "r2SCAN", "place": "the interior of Ge", "sort": "in place of Ge", "height_over_the_boundary_A": -16.6, "neighbours": "6 Ge at 2.56 to 3.17 Å", "replaces_atom": 40, "moved_off_that_site_A": 1.0, "counts_as_the_interface": false, "energy_eV": {"r2SCAN": 2.58}, "raises_the_upper_ends_levels_against_the_lowers_by_eV": {"r2SCAN": 0.24}}, {"relaxed_in": "r2SCAN", "place": "the interior of Ge", "sort": "in place of Ge", "height_over_the_boundary_A": -16.0, "neighbours": "4 Ge at 2.62 Å", "replaces_atom": 40, "counts_as_the_interface": false, "energy_eV": {"r2SCAN": 2.68}}, {"relaxed_in": "r2SCAN", "place": "the second atomic layer of NiGe", "sort": "in place of Ni", "height_over_the_boundary_A": 1.2, "neighbours": "9 Ge at 2.69 to 3.15 Å and 4 Ni at 2.94 to 3.28 Å", "replaces_atom": 86, "moved_off_that_site_A": 0.9, "largest_move_of_another_atom_A": 0.9, "counts_as_the_interface": true, "energy_eV": {"r2SCAN": 0.16}, "electron_barrier_shift_eV": {"r2SCAN": -0.16}}, {"relaxed_in": "r2SCAN", "place": "the second atomic layer of NiGe", "sort": "in place of Ni", "height_over_the_boundary_A": 1.3, "neighbours": "7 Ge at 2.59 to 3.16 Å and 3 Ni at 2.84 to 3.41 Å", "replaces_atom": 85, "moved_off_that_site_A": 0.5, "counts_as_the_interface": true, "energy_eV": {"r2SCAN": 0.0, "HSE06": 0.0}, "electron_barrier_shift_eV": {"r2SCAN": 0.01, "HSE06": 0.03}}, {"relaxed_in": "r2SCAN", "place": "the third atomic layer of NiGe", "sort": "in place of Ni", "height_over_the_boundary_A": 2.6, "neighbours": "8 Ge at 2.65 to 3.19 Å and 4 Ni at 2.77 to 3.32 Å", "replaces_atom": 92, "moved_off_that_site_A": 0.8, "largest_move_of_another_atom_A": 1.3, "counts_as_the_interface": true, "energy_eV": {"r2SCAN": 0.82}, "electron_barrier_shift_eV": {"r2SCAN": 0.0}}, {"relaxed_in": "r2SCAN", "place": "the third atomic layer of NiGe", "sort": "in place of Ni", "height_over_the_boundary_A": 3.3, "neighbours": "7 Ge at 2.62 to 2.88 Å and 6 Ni at 2.86 to 3.24 Å", "replaces_atom": 89, "moved_off_that_site_A": 0.6, "largest_move_of_another_atom_A": 0.8, "counts_as_the_interface": true, "energy_eV": {"r2SCAN": 0.86}, "electron_barrier_shift_eV": {"r2SCAN": 0.04}}, {"relaxed_in": "r2SCAN", "place": "the third atomic layer of NiGe", "sort": "in place of Ge", "height_over_the_boundary_A": 3.3, "neighbours": "7 Ni at 2.60 to 3.19 Å and 7 Ge at 2.79 to 3.29 Å", "replaces_atom": 96, "counts_as_the_interface": true, "energy_eV": {"r2SCAN": -0.04, "HSE06": -0.07}, "electron_barrier_shift_eV": {"r2SCAN": -0.01, "HSE06": 0.0}}, {"relaxed_in": "r2SCAN", "place": "the interior of NiGe", "sort": "in place of Ni", "height_over_the_boundary_A": 8.4, "neighbours": "6 Ge at 2.61 to 2.70 Å and 6 Ni at 2.82 to 3.36 Å", "replaces_atom": 131, "counts_as_the_interface": false, "energy_eV": {"r2SCAN": 1.4, "HSE06": 1.49}}, {"relaxed_in": "r2SCAN", "place": "the interior of NiGe", "sort": "in place of Ni", "height_over_the_boundary_A": 8.4, "neighbours": "7 Ge at 2.61 to 3.28 Å and 6 Ni at 2.72 to 3.34 Å", "replaces_atom": 131, "counts_as_the_interface": false, "energy_eV": {"r2SCAN": 1.41}}, {"relaxed_in": "r2SCAN", "place": "the interior of NiGe", "sort": "in place of Ge", "height_over_the_boundary_A": 8.4, "neighbours": "7 Ni at 2.58 to 3.17 Å and 8 Ge at 2.98 to 3.27 Å", "replaces_atom": 134, "counts_as_the_interface": false, "energy_eV": {"r2SCAN": 0.52}}], "change_in_an_electrons_potential_energy": {"about": "In r²SCAN, with the dopant on that lowest site: the median over the other atoms in slices of 4 Å, against the deep atoms of Ge.", "height_over_the_boundary_A": [-29, -26, -22, -17, -14, -10, -6, -2, 2, 6, 10, 14, 17], "eV": [0.0, 0.0, 0.0, 0.0, 0.0, 0.0, 0.0, 0.03, 0.06, 0.01, -0.01, -0.01, -0.02]}, "structures": {"about": "Cartesian positions in Å, both relaxed in r²SCAN. The doped one has the lowest site at the interface, and began from PET-MAD's relaxed structure. Atoms count from 1.", "cell": [[8.0261, 0.0, 0.0], [0.0, 8.0261, 0.0], [0.0, 0.0, 61.1142]], "boundary_z": 37.95, "held_atoms": [1, 2, 8, 9, 15, 16, 22, 23, 29, 30, 31, 32, 33, 34, 35, 36, 144, 145, 148, 149, 151, 152, 153, 154, 168, 169, 172, 173, 175, 176, 177, 178], "clean": ["Ge 3.985 5.715 7.808", "Ge 5.991 2.055 9.137", "Ge 5.990 4.057 10.553", "Ge 7.996 8.018 11.969", "Ge 7.996 1.998 13.388", "Ge 1.976 6.015 14.808", "Ge 1.975 8.021 16.228", "Ge 3.984 1.701 7.810", "Ge 5.990 6.068 9.138", "Ge 5.990 0.044 10.553", "Ge 7.996 4.005 11.969", "Ge 7.996 6.011 13.388", "Ge 1.976 2.002 14.808", "Ge 1.975 4.008 16.229", "Ge 7.997 5.714 7.810", "Ge 1.977 2.055 9.137", "Ge 1.977 4.057 10.553", "Ge 3.983 8.018 11.969", "Ge 3.983 1.998 13.388", "Ge 5.989 6.015 14.808", "Ge 5.988 8.021 16.229", "Ge 7.997 1.702 7.808", "Ge 1.979 6.068 9.137", "Ge 1.977 0.044 10.552", "Ge 3.983 4.005 11.969", "Ge 3.983 6.011 13.388", "Ge 5.989 2.002 14.808", "Ge 5.988 4.008 16.228", "H 3.984 4.208 7.546", "H 3.985 6.365 6.424", "H 3.985 2.345 6.423", "H 3.983 0.193 7.555", "H 7.997 6.357 6.423", "H 7.998 4.206 7.557", "H 7.997 2.353 6.425", "H 7.997 0.195 7.545", "Ge 3.982 4.007 17.649", "Ge 3.981 6.013 19.071", "Ge 5.987 1.998 20.492", "Ge 5.987 4.005 21.912", "Ge 7.994 8.017 23.334", "Ge 7.992 1.996 24.757", "Ge 1.972 6.005 26.178", "Ge 1.973 8.015 27.591", "Ge 3.988 4.002 29.017", "Ge 3.981 8.020 17.650", "Ge 3.981 2.000 19.071", "Ge 5.987 6.012 20.492", "Ge 5.986 8.018 21.915", "Ge 7.991 4.004 23.335", "Ge 7.992 6.010 24.756", "Ge 1.973 2.000 26.177", "Ge 1.970 4.002 27.607", "Ge 3.969 8.012 29.023", "Ge 7.994 4.007 17.650", "Ge 7.994 6.013 19.071", "Ge 1.974 1.999 20.492", "Ge 1.973 4.005 21.915", "Ge 3.978 8.017 23.335", "Ge 3.979 1.997 24.756", "Ge 5.986 6.013 26.178", "Ge 5.983 8.015 27.607", "Ge 7.982 3.999 29.023", "Ge 7.995 8.020 17.649", "Ge 7.994 2.000 19.071", "Ge 1.974 6.011 20.492", "Ge 1.974 8.018 21.912", "Ge 3.981 4.004 23.334", "Ge 3.979 6.009 24.757", "Ge 5.985 1.992 26.178", "Ge 5.986 4.002 27.591", "Ge 8.001 8.015 29.017", "Ge 3.977 6.003 30.444", "Ge 5.981 1.965 31.864", "Ge 5.987 4.000 33.226", "Ge 0.027 -0.008 34.689", "Ge 7.961 1.966 36.166", "Ge 1.948 5.581 37.628", "Ge 3.978 1.997 30.438", "Ge 5.988 6.033 31.862", "Ge 5.971 8.010 33.342", "Ge 7.919 3.984 34.728", "Ge 8.013 6.022 36.116", "Ge 2.004 2.338 37.580", "Ni 1.621 3.924 39.402", "Ni 3.011 1.467 39.757", "Ge 3.442 7.171 39.843", "Ge 3.871 3.699 39.835", "Ni 1.663 7.897 41.412", "Ni 1.603 3.942 43.043", "Ni 3.154 1.412 42.972", "Ni 3.164 5.394 41.358", "Ge 0.844 5.525 41.235", "Ge 3.316 7.098 43.036", "Ge 3.941 3.741 43.020", "Ge 1.482 2.252 41.350", "Ni 1.658 7.904 44.644", "Ni 3.160 5.394 44.689", "Ge 0.808 5.582 44.674", "Ge 1.494 2.205 44.670", "Ge 5.664 3.999 38.279", "Ge 7.990 1.990 30.444", "Ge 1.968 5.978 31.864", "Ge 1.974 8.013 33.226", "Ge 4.040 4.005 34.689", "Ge 3.948 5.979 36.166", "Ge 5.961 1.568 37.628", "Ge 7.991 6.010 30.438", "Ge 1.975 2.020 31.862", "Ge 1.958 3.997 33.342", "Ge 3.906 7.997 34.728", "Ge 4.000 2.009 36.116", "Ge 6.017 6.352 37.580", "Ni 5.634 7.937 39.402", "Ni 7.024 5.480 39.757", "Ge 7.455 3.158 39.843", "Ge 7.885 7.712 39.835", "Ni 5.676 3.884 41.412", "Ni 5.616 7.955 43.043", "Ni 7.167 5.425 42.972", "Ni 7.177 1.381 41.358", "Ge 4.857 1.512 41.235", "Ge 7.329 3.085 43.036", "Ge 7.954 7.754 43.020", "Ge 5.495 6.265 41.350", "Ni 5.671 3.891 44.644", "Ni 7.173 1.381 44.689", "Ge 4.821 1.569 44.674", "Ge 5.507 6.218 44.670", "Ge 1.651 8.012 38.279", "Ni 5.644 7.931 46.319", "Ni 7.140 5.427 46.346", "Ge 7.312 3.100 46.333", "Ge 7.992 7.752 46.331", "Ni 5.672 3.890 48.016", "Ni 5.629 7.937 49.647", "Ni 7.141 5.429 49.650", "Ni 7.174 1.380 47.969", "Ge 4.839 1.558 47.992", "Ge 7.332 3.082 49.636", "Ge 7.960 7.753 49.637", "Ge 5.490 6.231 47.989", "Ni 5.668 3.887 51.264", "Ni 5.629 7.942 52.956", "Ni 7.132 5.433 52.956", "Ni 7.174 1.377 51.282", "Ge 4.840 1.564 51.323", "Ge 7.310 3.095 52.956", "Ge 7.966 7.765 52.956", "Ge 5.484 6.222 51.320", "Ni 5.661 3.897 54.614", "Ni 7.165 1.387 54.614", "Ge 4.827 1.565 54.614", "Ge 5.484 6.234 54.614", "Ni 1.631 3.918 46.319", "Ni 3.127 1.414 46.346", "Ge 3.299 7.114 46.333", "Ge 3.979 3.739 46.331", "Ni 1.659 7.903 48.016", "Ni 1.616 3.924 49.647", "Ni 3.128 1.416 49.650", "Ni 3.161 5.393 47.969", "Ge 0.826 5.571 47.992", "Ge 3.319 7.095 49.636", "Ge 3.947 3.740 49.637", "Ge 1.477 2.218 47.989", "Ni 1.655 7.900 51.264", "Ni 1.616 3.929 52.956", "Ni 3.119 1.419 52.956", "Ni 3.161 5.390 51.282", "Ge 0.827 5.577 51.323", "Ge 3.296 7.108 52.956", "Ge 3.953 3.752 52.956", "Ge 1.471 2.209 51.320", "Ni 1.648 7.910 54.614", "Ni 3.151 5.400 54.614", "Ge 0.814 5.578 54.614", "Ge 1.470 2.221 54.614"], "doped": ["Ge 3.985 5.715 7.463", "Ge 5.991 2.055 8.792", "Ge 5.987 4.059 10.210", "Ge 7.993 8.028 11.628", "Ge 7.990 2.010 13.049", "Ge 1.970 6.034 14.471", "Ge 1.966 8.042 15.894", "Ge 3.984 1.701 7.465", "Ge 5.990 6.068 8.793", "Ge 5.987 0.046 10.210", "Ge 7.993 4.015 11.628", "Ge 7.990 6.024 13.049", "Ge 1.970 2.020 14.472", "Ge 1.966 4.029 15.894", "Ge 7.998 5.714 7.465", "Ge 1.977 2.055 8.792", "Ge 1.974 4.059 10.209", "Ge 3.980 8.029 11.628", "Ge 3.977 2.011 13.050", "Ge 5.983 6.034 14.472", "Ge 5.979 8.042 15.895", "Ge 7.997 1.702 7.463", "Ge 1.979 6.068 8.792", "Ge 1.974 0.046 10.209", "Ge 3.980 4.015 11.628", "Ge 3.977 6.024 13.049", "Ge 5.983 2.020 14.472", "Ge 5.979 4.029 15.894", "H 3.984 4.208 7.201", "H 3.985 6.365 6.079", "H 3.985 2.345 6.078", "H 3.983 0.193 7.210", "H 7.997 6.357 6.078", "H 7.998 4.206 7.212", "H 7.997 2.353 6.079", "H 7.998 0.195 7.199", "Ge 3.971 4.034 17.317", "Ge 3.968 6.041 18.742", "Ge 5.974 2.034 20.162", "Ge 5.971 4.041 21.587", "Ge 7.975 8.062 23.010", "Ge 7.971 2.040 24.439", "Ge 1.953 6.063 25.848", "Ge 1.952 8.065 27.277", "Ge 3.952 4.067 28.698", "Ge 3.971 8.046 17.318", "Ge 3.968 2.029 18.741", "Ge 5.974 6.047 20.164", "Ge 5.971 8.056 21.585", "Ge 7.973 4.046 23.015", "Ge 7.970 6.058 24.433", "Ge 1.954 2.047 25.858", "Ge 1.952 4.063 27.272", "Ge 3.942 8.068 28.719", "Ge 7.985 4.034 17.317", "Ge 7.982 6.041 18.741", "Ge 1.961 2.035 20.165", "Ge 1.957 4.041 21.592", "Ge 3.964 8.061 23.009", "Ge 3.962 2.041 24.437", "Ge 5.965 6.065 25.863", "Ge 5.961 8.066 27.301", "Ge 7.974 4.066 28.695", "Ge 7.985 8.046 17.318", "Ge 7.982 2.029 18.740", "Ge 1.961 6.046 20.166", "Ge 1.957 8.056 21.588", "Ge 3.966 4.046 23.013", "Ge 3.963 6.058 24.433", "Ge 5.965 2.042 25.867", "Ge 5.963 4.057 27.281", "Ge 7.982 8.070 28.711", "Ge 3.945 6.058 30.146", "Ge 5.962 2.069 31.500", "Ge 5.960 4.053 32.937", "Ge -0.068 0.100 34.365", "Ge 7.904 2.006 35.935", "Ge 1.961 5.961 36.982", "Ge 3.936 2.067 30.120", "Ge 5.967 6.084 31.550", "Ge 5.962 8.120 32.938", "Ge 7.878 4.028 34.466", "Ge 7.866 6.128 35.767", "Ge 1.999 2.361 37.288", "Zr 1.711 4.389 39.137", "Ni 3.101 1.329 39.687", "Ge 3.414 6.998 39.689", "Ge 4.022 3.555 39.966", "Ni 1.623 7.891 41.360", "Ni 1.643 3.868 42.963", "Ni 3.171 1.396 42.982", "Ni 3.122 5.400 41.385", "Ge 0.726 5.609 41.405", "Ge 3.307 7.102 42.994", "Ge 3.984 3.715 42.991", "Ge 1.538 2.195 41.260", "Ni 1.654 7.876 44.655", "Ni 3.162 5.375 44.640", "Ge 0.830 5.540 44.660", "Ge 1.508 2.187 44.650", "Ge 5.663 3.984 38.212", "Ge 7.985 2.065 30.117", "Ge 1.940 6.038 31.587", "Ge 1.940 8.076 32.956", "Ge 4.023 4.047 34.426", "Ge 4.052 6.121 35.767", "Ge 5.906 1.585 37.453", "Ge 7.976 6.061 30.134", "Ge 1.946 2.080 31.575", "Ge 1.930 4.054 33.075", "Ge 3.961 8.114 34.352", "Ge 3.994 2.033 35.858", "Ge 5.977 6.325 37.421", "Ni 5.591 7.877 39.244", "Ni 7.038 5.440 39.716", "Ge 7.471 3.070 39.804", "Ge 7.864 7.681 39.693", "Ni 5.794 3.798 41.440", "Ni 5.623 7.939 43.038", "Ni 7.107 5.420 43.059", "Ni 7.196 1.310 41.321", "Ge 4.892 1.378 41.218", "Ge 7.376 3.038 43.042", "Ge 7.956 7.747 43.015", "Ge 5.472 6.207 41.348", "Ni 5.680 3.877 44.644", "Ni 7.184 1.355 44.720", "Ge 4.839 1.544 44.682", "Ge 5.473 6.229 44.685", "Ge 1.643 8.107 38.161", "Ni 5.644 7.919 46.353", "Ni 7.145 5.408 46.317", "Ge 7.321 3.082 46.337", "Ge 7.993 7.729 46.344", "Ni 5.668 3.880 47.999", "Ni 5.631 7.927 49.638", "Ni 7.142 5.419 49.655", "Ni 7.176 1.367 47.979", "Ge 4.833 1.555 47.990", "Ge 7.328 3.079 49.634", "Ge 7.968 7.739 49.636", "Ge 5.497 6.209 47.990", "Ni 5.669 3.883 51.271", "Ni 5.629 7.942 52.956", "Ni 7.132 5.433 52.956", "Ni 7.177 1.371 51.273", "Ge 4.843 1.557 51.320", "Ge 7.310 3.095 52.956", "Ge 7.966 7.765 52.956", "Ge 5.484 6.220 51.321", "Ni 5.661 3.897 54.614", "Ni 7.165 1.387 54.614", "Ge 4.827 1.565 54.614", "Ge 5.484 6.234 54.614", "Ni 1.635 3.897 46.318", "Ni 3.126 1.396 46.339", "Ge 3.301 7.087 46.322", "Ge 3.974 3.733 46.315", "Ni 1.666 7.887 48.011", "Ni 1.619 3.915 49.644", "Ni 3.129 1.409 49.654", "Ni 3.162 5.381 47.979", "Ge 0.822 5.555 47.984", "Ge 3.318 7.089 49.637", "Ge 3.953 3.732 49.640", "Ge 1.485 2.202 47.989", "Ni 1.658 7.895 51.266", "Ni 1.616 3.929 52.956", "Ni 3.119 1.420 52.956", "Ni 3.159 5.386 51.283", "Ge 0.828 5.571 51.323", "Ge 3.297 7.108 52.956", "Ge 3.953 3.752 52.956", "Ge 1.471 2.206 51.321", "Ni 1.648 7.910 54.614", "Ni 3.152 5.400 54.614", "Ge 0.814 5.578 54.614", "Ge 1.471 2.221 54.614"]}, "notes_on_the_results": {"warnings": ["In r²SCAN the Fermi level of the clean and doped cells lies at or past a band edge of Ge. Carriers then limit the shift, which depends on the method's gap and the slab's thickness.", "Inside NiGe, r²SCAN puts Zr 0.88 eV lower in place of Ge, so the main value from there isn't counted from its lowest site.", "In r²SCAN the segregation energy from NiGe changes by +0.21 eV at the lower density, so the main value isn't a lone dopant's."]}, "run_times": ["r²SCAN relaxation in our DFT code, 36 runs (178 to 179 atoms): 487 to 1,995 s each on 16 vCPUs (AMD EPYC, Intel Xeon).", "search of the dopant's sites with the learned potential PET-MAD (178 atoms): 641 s on 16 vCPUs (AMD EPYC).", "r²SCAN single point in our DFT code, 10 runs (2 to 178 atoms): 5 to 249 s each on 16 vCPUs (AMD EPYC).", "r²SCAN single point in our DFT code, 13 runs (178 atoms): 235 to 598 s each on 32 vCPUs (AMD EPYC).", "HSE06 single point in our DFT code, 8 runs (178 atoms): 417 to 696 s each on 32 vCPUs (AMD EPYC).", "HSE06 single point in our DFT code (2 atoms): 7 s on 16 vCPUs (AMD EPYC).", "HSE06 single point in our DFT code (8 atoms): 123 s on 16 vCPUs (AMD EPYC).", "r²SCAN relaxation in our DFT code, 5 runs (356 atoms): 485 to 1,465 s each on 32 vCPUs (AMD EPYC).", "r²SCAN single point in our DFT code, 3 runs (356 atoms): 541 to 1,044 s each on 60 vCPUs (Intel Xeon).", "r²SCAN band edges of a bulk crystal in our DFT code, 2 runs (2 atoms): 6 to 7 s each on 16 vCPUs (AMD EPYC).", "HSE06 band edges of a bulk crystal in our DFT code (2 atoms): 9 s on 16 vCPUs (AMD EPYC)."]}